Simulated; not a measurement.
{"formula": "BaMo(PO4)2", "space_group": "C2/m", "property": "effective masses", "method": {"name": "r²SCAN+U without spin–orbit coupling or phonons, as the bare bands' conductivity masses, averaged over each edge's carriers at 300 K", "program": "The DFT code and BoltzTraP2 26.3.1"}, "notes": ["A carrier's mass is the harmonic mean over directions.", "The distance to the next band is the least at one k-point, among the states within 0.1 eV of the edge.", "The masses are averaged over magnetic domains.", "The moments are held in their order, which a real crystal may have lost at 300 K. Another order, even of nearly the same energy, can halve or double a heavy mass.", "Values are capped at 50 mₑ. A heavier mass is only rough, and the interpolation's noise can make it far too light.", "These masses can depend strongly on the U, and with the same U two codes differed by a quarter in one of our tests. Real carriers in such a crystal may hop as small polarons, which are left out.", "The remaining notes are on the crystal's structure and ground state.", "The gap in r²SCAN+U may be too narrow, but a U on Mo or W can also open a gap in a crystal that is really a metal.", "r²SCAN+U can choose the wrong magnetic order, or give one to a crystal that really has none."], "caution": "Some of these results are doubtful; see the notes after them.", "structure": {"cell": {"a": 8.18, "b": 5.314, "c": 7.854, "beta": 95.15}, "sites": [["Ba", "2a", 0, 0, 0], ["Mo", "2c", 0, 0, 0.5], ["P", "4i", 0.3725, 0, 0.7104], ["O", "4i", 0.2378, 0, 0.5592], ["O", "4i", 0.3125, 0, 0.8868], ["O", "8j", 0.0218, 0.2619, 0.3102]], "relaxed_in": "r²SCAN+U (U = 2.7 eV on Mo)", "starting_structure": "a measured one from the Crystallography Open Database"}, "values": {"electron_mass_mₑ": 8.8, "electron_masses_by_direction_mₑ": {"along a": 4.2, "along b": 10, "normal to the ab plane": "over 50"}, "electron_density_of_states_mass_mₑ": 11, "effective_density_of_conduction_states_at_300_K_per_cm3": 8.8e+20, "distance_to_the_next_conduction_band_of_its_spin_eV": 1.19, "hole_mass_mₑ": 8.7, "hole_masses_by_direction_mₑ": {"along b": 6.6, "at 10° from the normal to the bc plane": 6.6, "at 10° from c": 23}, "hole_density_of_states_mass_mₑ": 6.4, "effective_density_of_valence_states_at_300_K_per_cm3": 4.1e+20, "distance_to_the_next_valence_band_of_its_spin_eV": 0.37}, "ground_state": {"method": "r²SCAN+U", "program": "dft", "energy_above_hull_meV_per_atom": 0, "magnetic_order": "antiferromagnetic"}, "notes_on_the_results": {"notes": ["Electrons: 4.15 mₑ along a, 10.1 along b and 2000 normal to the ab plane, with a harmonic mean of 8.80. Their density-of-states mass, with all bands and valleys, is 10.7 mₑ. At the edge's own wavevector, the next band of its spin lies 1.23 eV higher. Among the states within 0.1 eV of the edge, that vertical distance falls to about 1.19 eV.", "The magnetic cell is twice as large as the crystal's primitive cell. That folds the bands, so the next band can be the same one, brought from another wavevector."], "on_the_method": {"known_error": "We have no test on magnets or on bands as narrow as its electrons' and holes', whose masses depend strongly on the functional and the U, and whose real carriers often hop as small polarons."}}, "run_times": {"this_property": ["r²SCAN+U single point with band energies, 4 runs (24 atoms, 120 k-points, spin-polarised): from 56 s (bands at 253 k-points) to 83 s (bands at 101 k-points) on 16 vCPUs, summing to 4.4 min.", "BoltzTraP2, band interpolation and Boltzmann transport (24 atoms, 6 bands, 314 irreducible k-points): 3 s on 4 vCPUs (AMD EPYC).", "Together these used 71 vCPU-minutes."]}}